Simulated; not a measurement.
{"formula": "La3Pd4", "space_group": "R-3", "property": "plasma frequency and Fermi velocity", "method": {"name": "r²SCAN", "program": "The DFT code and BoltzTraP2 26.3.1", "known_error": "In our tests on 28 metals, its plasma frequencies missed the measured ones by 13% in the median and were mostly too high, most of all in the magnets Fe and FeSn, at 1.7 and 2.6 times the measured."}, "notes": ["BoltzTraP2 interpolated the bands from 402 irreducible k-points. The sums over the Fermi surface are at 300 K, without spin–orbit coupling. The plasma frequency is Drude's, unscreened. All electrons are taken to have one mean free path λ, which isn't calculated. Correlations that make electrons heavier are left out."], "values": {"plasma_frequency_eV": 2.48, "rms_fermi_velocity_1e5_m_per_s": 3.01, "resistivity_times_mean_free_path_1e-16_ohm_m2": 26.0, "lowest_plasma_frequency_eV": 2.04, "highest_plasma_frequency_eV": 3.19, "resistivity_times_mean_free_path_along_best_axis_1e-16_ohm_m2": 16.9, "resistivity_times_mean_free_path_along_worst_axis_1e-16_ohm_m2": 35.5}, "structure": {"cell": {"a": 14.001, "c": 5.817}, "sites": [["La", "18f", 0.042, 0.209, 0.2394], ["Pd", "3a", 0, 0, 0], ["Pd", "3b", 0, 0, 0.5], ["Pd", "18f", 0.0523, 0.4441, 0.3863]], "relaxed_in": "r²SCAN", "starting_structure": "a calculated one from the Materials Project"}, "ground_state": {"method": "r²SCAN", "program": "dft", "energy_above_hull_meV_per_atom": 8, "magnetic_order": "none"}, "notes_on_the_results": {"notes": ["The plasma frequency is 2.04 eV in the ab plane and 3.19 along c, with a root mean square of 2.48. On their own k-mesh, these sums have 0.61 states per eV and atom at the Fermi level.", "The resistivity times λ is 35.5 × 10⁻¹⁶ Ω m² in the ab plane and 16.9 along c, with a harmonic mean of 26.0."]}, "run_times": {"this_property": ["r²SCAN single point with band energies, 5 runs (14 atoms, 175 k-points): from 16 s (bands at 58 k-points) to 50 s (bands at 320 k-points) on 16 vCPUs (AMD EPYC), summing to 2.9 min.", "BoltzTraP2, band interpolation and Boltzmann transport, 3 runs (14 atoms, 6 bands): from 2 s (58 irreducible k-points) to 3 s (402 irreducible k-points) on 4 vCPUs (AMD EPYC), summing to 7 s.", "Together these used 46 vCPU-minutes."]}}